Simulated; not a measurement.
{"formula": "C2H10N2Nd2O16S4", "space_group": "P-1", "property": "band gap under pressure", "method": {"name": "r²SCAN+rVV10, from cells of slightly less and more volume with the shape and atoms relaxed, at 0 K", "program": "our DFT code", "known_error": "In our tests of r²SCAN on nine mostly stiff crystals without moments, the gap's dE/d ln V was on average 1.0 eV from the measured one and its dE/dP 7 meV per GPa, though a soft crystal's error per GPa can be many times that; none of those tests used our PAW files with 4f in the core."}, "notes": ["Its molecules, chains or layers are only weakly bound to one another, so the modulus, and any slope per GPa, is rough.", "With 4f held in the core, the band edges are those of the other electrons, and the real crystal may have a 4f level between them.", "The remaining notes are on the crystal's structure and ground state.", "Nd is calculated as trivalent, with its 4f electrons held in the core, so their moment and levels are left out. Its PAW file is pslibrary's, regenerated with an added f projector that was set by agreement with VASP.", "The gap in r²SCAN+rVV10 is usually too narrow, but the 4f levels that are left out, above all Pr's and Tb's, can really lie inside a wide gap, and make the real one narrower still."], "values": {"gap_slope_with_pressure_meV_per_GPa": 37.3, "gap_slope_with_log_volume_eV": -1.72, "least_direct_gap_slope_with_log_volume_eV": -2.07, "hydrostatic_bulk_modulus_GPa": 46.1}, "structure": {"cell": {"a": 5.447, "b": 7.15, "c": 9.681, "alpha": 86.56, "beta": 82.7, "gamma": 80.14}, "sites": [["N", "2i", 0.2188, 0.2656, 0.0085], ["H", "2i", 0.0656, 0.4386, 0.8482], ["H", "2i", 0.0882, 0.1758, 0.0243], ["H", "2i", 0.2624, 0.5414, 0.9429], ["H", "2i", 0.2913, 0.276, 0.1009], ["H", "2i", 0.365, 0.2077, 0.9379], ["Nd", "2i", 0.2062, 0.2214, 0.4597], ["C", "2i", 0.1133, 0.456, 0.952], ["S", "2i", 0.2917, 0.8399, 0.7452], ["S", "2i", 0.2989, 0.7143, 0.3343], ["O", "2i", 0.1006, 0.7381, 0.7034], ["O", "2i", 0.1251, 0.5751, 0.386], ["O", "2i", 0.1547, 0.8974, 0.3935], ["O", "2i", 0.202, 0.9359, 0.8742], ["O", "2i", 0.3391, 0.7303, 0.1839], ["O", "2i", 0.3695, 0.9731, 0.6283], ["O", "2i", 0.4661, 0.3418, 0.6029], ["O", "2i", 0.4707, 0.2968, 0.2418]], "relaxed_in": "r²SCAN+rVV10", "starting_structure": "a measured one from the Crystallography Open Database"}, "ground_state": {"method": "r²SCAN+rVV10", "program": "our DFT code", "energy_above_hull_meV_per_atom": 50, "band_gap_eV": 6.41, "magnetic_order_without_4f_moments": "none"}, "notes_on_the_results": {"notes": ["With 2% less and more volume (steps of 0.02 in ln V), and the shape and atoms relaxed, the pressure changes by +0.98 and −0.86 GPa, which is a bulk modulus of 46.1 GPa. Each 1% of volume changes a by 0.22%, b by 0.25% and c by 0.57%, and the angles too.", "The r²SCAN+rVV10 gap changes by +33 meV when squeezed and by −36 meV when stretched, so dE/d ln V is −1.72 eV and dE/dP is 37.3 meV per GPa.", "The least direct gap changes by +42 meV when squeezed and by −41 meV when stretched, so its dE/d ln V is −2.07 eV and its dE/dP is 44.9 meV per GPa."]}, "run_times": {"this_property": ["Our DFT code, r²SCAN+rVV10 relaxation in a fixed cell, 11 runs (36 atoms, 112 k-points): from 27 s (1 step) to 82 s (8 steps) on 16 vCPUs (AMD EPYC), summing to 10 min.", "Our DFT code, r²SCAN+rVV10 single point with band energies, 3 runs (36 atoms, 30 k-points, bands at 69 k-points): 12 to 17 s each on 16 vCPUs (AMD EPYC), summing to 42 s.", "Together these used 2.9 vCPU-hours."]}}